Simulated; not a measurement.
{"formula": "LaMgNiSn2", "space_group": "P4/nmm", "property": "Mössbauer parameters", "of": {"nucleus": "119Sn"}, "method": {"name": "r²SCAN", "program": "dft", "known_error": "In our tests its isomer shifts missed 27 measured ones by 0.12 mm/s on average, and its splittings were typically a quarter off, and too large for tin(II)."}, "notes": ["The parameters are for atoms at rest. Velocities are for the γ ray of 23.87 keV. The splitting has the sign of eQVzz, for the excited level's tabulated quadrupole moment Q of −132 mb (Stone, IAEA, INDC(NDS)-0833, 2021). A site's number counts its element's sites in the structure's order.", "The isomer shift is against CaSnO₃ or SnO₂, from the density at the nucleus by a straight line that is fitted to the measured shifts of 27 sites. How well it ranks similar crystals hasn't been tested.", "Spin–orbit coupling is left out, which can move the gradients at and beside Sn. In our tests it moved some heavy elements' by next to nothing, and Bi's in Bi₂Se₃ by over half."], "values": {"sites": {"Sn1": {"isomer_shift_mm_per_s": 1.74, "quadrupole_splitting_mm_per_s": 1.18, "Vzz_1e21_V_per_m2": -14.2, "asymmetry": 0, "Vzz_axis": "along c"}, "Sn2": {"isomer_shift_mm_per_s": 1.81, "quadrupole_splitting_mm_per_s": -0.11, "Vzz_1e21_V_per_m2": 1.37, "asymmetry": 0, "Vzz_axis": "along c (towards a neighbouring Ni)"}}, "mean_isomer_shift_mm_per_s": 1.77}, "structure": {"origin_choice": 2, "cell": {"a": 4.548, "c": 11.197}, "sites": [["La", "2c", 0.25, 0.25, 0.2751], ["Mg", "2a", 0.75, 0.25, 0], ["Ni", "2c", 0.25, 0.25, 0.6103], ["Sn", "2b", 0.75, 0.25, 0.5], ["Sn", "2c", 0.25, 0.25, 0.8355]], "relaxed_in": "r²SCAN", "starting_structure": "a guess, made by putting other elements into another crystal's structure, and relaxing or resizing it with learned potentials"}, "ground_state": {"method": "r²SCAN", "program": "dft", "energy_above_hull_meV_per_atom": 0, "magnetic_order": "none"}, "notes_on_the_results": {"notes": ["By Löwdin's projections, Sn1's valence shell holds 1.40 s and 2.91 p electrons, of which the p orbital along the axis of Vzz holds 1.11 electrons, and the two across it 0.90 each on average; Sn2's valence shell holds 1.53 s and 3.75 p electrons, of which the p orbital along the axis of Vzz holds 1.25 electrons, and the two across it 1.25 each on average. These counts move charge from anions to cations, so they compare only between sites with like neighbours, and to about 0.03 electron. In our tests such counts followed large changes of a gradient, but not always those of about 10%. In a few test crystals an s electron was worth about +3.6 mm/s of shift, and a p electron −0.4."]}, "run_times": {"this_property": ["r²SCAN single point with electric field gradients (10 atoms, 1,620 k-points): 23 s on 16 vCPUs (AMD EPYC).", "r²SCAN single point with electric field gradients (10 atoms, 784 k-points): 52 s on 4 vCPUs (AMD EPYC).", "r²SCAN single point (10 atoms, 384 k-points): 32 s on 4 vCPUs (AMD EPYC).", "Together these used 12 vCPU-minutes."]}}